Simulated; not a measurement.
{"formula": "CaPb2WO6", "space_group": "P2_1/c", "property": "orbital make-up of the electronic states", "method": {"name": "r²SCAN, with Löwdin's projections of the states", "program": "our DFT code", "known_error": "In our tests on 61 crystals, our DFT code and VASP agreed within 0.05 eV on a centre and 1 point on a share nine times in ten, but another choice of orbitals often changes a share by 10 to 60% of itself, and typically moves a centre by 0.1 eV, or by 0.3 for an early metal's d and 0.7 for a metal's p."}, "notes": ["Our DFT code projects the states on free atoms' orbitals, made orthogonal by Löwdin's method, and our own script averages over energy, so counts and shares are approximate.", "A shell's centre is the mean energy of the middle 80% of its filled states, over all its element's atoms, and its marks are the means around their 10% and 90% points. Its count includes its share of the bonds, so a formally empty shell has one too.", "What a shell has below the lowest energy that is counted, as in the 2s bands of N, O and F, is left out, so its count can be short.", "Energies are from the valence-band top, and states are counted down to −12 eV, or −17 for Pb 6s. A shell may have gaps between its marks, so its centre is a mean and needn't be a level. Weight in a distant band can pull a mark far out, and the centre too.", "The shares of the highest filled and the lowest empty state are means over any states that are degenerate with them. Those within 0.3 eV can differ, since a flatter band nearby can outweigh that state.", "The rest of the states lies in shells that aren't named, such as most elements' outer s, or in no orbital, as between the atoms. Most metals' empty p shells aren't projected on, so their neighbours' counts and shares take in part of that weight.", "The empty d shell of Ca is projected on for the shares, and not for the counts.", "The d shell of Ca is wide enough to take in part of the neighbours' states, so its weight in the filled states can be too high.", "These states are calculated without spin–orbit coupling, which would split Pb 6p and W 5d.", "The remaining notes are on the crystal's structure and ground state.", "The gap in r²SCAN is typically 20 to 30% too narrow, by our tests.", "With spin–orbit coupling a gap in r²SCAN is usually too narrow, so it needn't be nearer the real one than the gap without."], "values": {"filled_shells": {"Pb 6s": {"electrons_per_atom": 1.9, "centre_eV": -5.86, "lower_mark_eV": -7.6, "upper_mark_eV": -0.7}, "Pb 6p": {"electrons_per_atom": 0.9, "centre_eV": -3.34, "lower_mark_eV": -5.1, "upper_mark_eV": -1.5}, "W 5d": {"electrons_per_atom": 3.0, "centre_eV": -4.56, "lower_mark_eV": -6.0, "upper_mark_eV": -2.5}, "O 2p": {"electrons_per_atom": 5.0, "centre_eV": -2.61, "lower_mark_eV": -5.1, "upper_mark_eV": -0.9}}, "shares_within_0.3_eV_of_the_valence_band_top_percent": {"O 2p": 76, "Pb 6s": 19, "W 5d": 1, "Pb 6p": 1, "Ca 3d": 1, "the rest": 2}, "shares_within_0.3_eV_of_the_conduction_band_bottom_percent": {"W 5d": 61, "Pb 6p": 19, "O 2p": 10, "Ca 3d": 8, "the rest": 2}, "shares_of_the_highest_filled_state_percent": {"O 2p": 75, "Pb 6s": 23, "the rest": 2}, "shares_of_the_lowest_empty_state_percent": {"W 5d": 61, "Pb 6p": 22, "Ca 3d": 10, "O 2p": 6, "the rest": 2}}, "structure": {"cell": {"a": 5.833, "b": 5.863, "c": 10.104, "beta": 125.2}, "sites": [["Ca", "2a", 0, 0, 0], ["Pb", "4e", 0.2449, 0.0304, 0.7513], ["W", "2d", 0.5, 0, 0.5], ["O", "4e", 0.1921, 0.1869, 0.4571], ["O", "4e", 0.2772, 0.7293, 0.4562], ["O", "4e", 0.3587, 0.02, 0.2743]], "relaxed_in": "r²SCAN", "starting_structure": "a calculated one from the Alexandria database"}, "ground_state": {"method": "r²SCAN", "program": "our DFT code", "energy_above_hull_meV_per_atom": 54, "magnetic_order": "none"}, "run_times": {"this_property": ["Our DFT code, r²SCAN single point with density of states, 2 runs (20 atoms, 75 k-points, 700-point k-mesh for the density of states): 42 to 62 s each on 16 vCPUs (Intel Xeon).", "Of these, the runs added for the analysis of the shells (methods run: r²SCAN) used 11 vCPU-minutes.", "Of these, the runs added for the analysis of the band edges (methods run: r²SCAN) used 17 vCPU-minutes.", "A calculation may also rest on runs that weren't added for it."]}}